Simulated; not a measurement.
{"formula": "BiCrO4", "space_group": "Fddd", "property": "band gap", "method": {"name": "HSE06, without phonons or spin–orbit coupling", "program": "dft", "known_error": "In our tests on 44 magnetic insulators of 3d metals, HSE06 missed the measured gap, mostly an edge of absorption, by 0.7 eV on average, and was usually too wide."}, "notes": ["The least direct gap is taken within one spin.", "Spin–orbit coupling, which is left out, may narrow or close this gap.", "In our tests on 266 insulators with bismuth, it took 0.45 eV off the gap in the median, and up to 1.7.", "HSE06's band edges were sought on its k-mesh, at points where the ground state's bands lie at or near their edges, and where its own levels pointed to a narrower gap. So a place that symmetry doesn't fix is usually taken from those bands, and is only rough.", "HSE06 can hold up moments and open a false gap in a compound that is really a metal, as many with one d electron or a mixed valence are.", "HSE06 with spin–orbit coupling isn't set up here for magnets.", "Coordinates of k are in the reciprocal axes of the conventional cell.", "The remaining notes are on the crystal's structure and ground state.", "r²SCAN+U can choose the wrong magnetic order, or give one to a crystal that really has none."], "caution": "The crystal's structure or ground state is in some doubt; see the notes after the results.", "structure": {"origin_choice": 2, "cell": {"a": 6.407, "b": 10.08, "c": 10.498}, "sites": [["Bi", "8a", 0.125, 0.125, 0.125], ["Cr", "8b", 0.125, 0.125, 0.625], ["O", "32h", 0.0461, 0.2798, 0.9587]], "relaxed_in": "r²SCAN+U (U = 1 eV on Cr)", "starting_structure": "a calculated one from the Materials Project"}, "values": {"band_gap_eV": 1.51, "gap_type": "indirect", "valence_top_at": "near k = (0.88, 0, 0)", "conduction_bottom_at": "near k = (0.33, 0.02, 0.37)", "least_direct_gap_eV": 1.8, "least_direct_gap_at": "near k = (0.29, 0, 0)", "band_gap_with_spin_orbit_eV": null, "sizes_of_the_largest_moments_within_atomic_spheres_μB": {"Cr": 0.81}}, "ground_state": {"method": "r²SCAN+U", "program": "dft", "energy_above_hull_meV_per_atom": 69, "band_gap_eV": 0.0, "band_gap_with_spin_orbit_eV": 0.0, "magnetic_order": "ferromagnetic"}, "notes_on_the_results": {"notes": ["Both edges belong to the majority spin.", "The structure was relaxed as a metal's, since r²SCAN+U leaves it no gap.", "The remaining notes are on the crystal's structure and ground state.", "Another structure of this formula, one built by analogy with a form of BiVO₄, in space group I4_1/a, lies 7 meV per atom below the crystal.", "The crystal comes out as a metal with its U, which suits insulators: a U favours moments, and an order of charges or orbitals that would open a gap can be missed.", "Spin–orbit coupling takes the ground state's density of states at the Fermi level from 0.10 to 0.13 per eV per atom."]}, "run_times": {"this_property": ["HSE06 single point with band energies, 3 runs (12 atoms, 105 k-points, spin-polarised): from 48 s (bands at 7 k-points) to 64 s (bands at 8 k-points) on 16 vCPUs (AMD EPYC), summing to 2.7 min."]}}